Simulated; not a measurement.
{"film": "hydrogenated amorphous silicon, with 10% H", "guest": "Pt", "charge": "0", "method": "Plane-wave PAW DFT in our DFT code, at Γ, in fixed periodic cells with one added atom of the guest. Many starts were proposed by a learned potential, and r²SCAN found every structure here, with a cutoff of 330 eV, coarse grids and a held total spin. Energies are single points at those structures, with a free spin and the program's search for lower electronic states, in r²SCAN, r²SCAN+rVV10 and PBEsol at 570 eV, and in HSE06 and DD-PBE0 at 510 eV. (The cutoffs are smooth, and the program's warnings quote their upper ends, 10% higher.) Another method may prefer another site, spin or path than r²SCAN's. DD-PBE0 is PBE0 with 1/ε∞ of exact exchange, here 0.09. A full shell with a wide gap was tested for a magnetic state only in r²SCAN. There is no spin–orbit coupling, and no thermal or zero-point term. A cell's highest filled and lowest empty Kohn–Sham levels are given where they lie at the guest, shifted for its images, which can put them outside the gap.", "cells": "The film is modelled by 6 periodic cells, with no surface, which were chosen from 20 for a low energy, a wide gap and few dangling bonds. First learned NEP potentials quenched them from the melt at a median rate of about 20 K/ps and a chosen density, with springs against gas molecules, and the learned PET-MAD-S 1.6 annealed those. r²SCAN, in an earlier build of our DFT code, then aged each by keeping whichever of over 100 local disturbances lowered it, and r²SCAN+rVV10 relaxed it to zero stress. This record uses 3 of them.", "check_against_measurements": "This has only loose comparisons, with trap-limited diffusion in amorphous silicon without hydrogen. r²SCAN's barriers of Cu⁺, Ag⁺ and Li⁺ are 9%, 27% and 41% under those, and neutral Au's is 29% over. In the method's main check, which it missed, singly charged ions' barriers in SiO₂ and As₂Se₃ were about a quarter too low.", "known_errors": "Cells' barriers scatter by a median 21% of their mean. A missed chain leaves a barrier too high, and a missed site too low. Searched twice as hard from another seed, 11 barriers under 2.8 eV moved by a mean of 7% (37% at worst). Higher ones are usually too high: 11 moved by a mean of 12% (39% at worst), mostly downwards. The RPA, at r²SCAN's structures, differed from 113 full shells' barriers by a mean of 4%, and VASP's r²SCAN from 14 barriers by 1%. In cells four times as large, 9 barriers at charge +1 moved by a mean of 1.4%, and 3 other saddles weren't found again. Real films have rarer and deeper traps, and other defects, than a few small cells do.", "film_alone": {"atoms_in_a_cell": {"H": 12, "Si": 108}, "density_g_per_cm3": 2.16, "r²SCAN_permittivity_at_Γ_as_a_median_of_three_cells": {"static": 11.52, "optical": 11.04}, "gap_at_Γ_eV": {"r²SCAN": 1.27, "r²SCAN+rVV10": 1.26, "PBEsol": 1.04, "HSE06": 1.65, "DD-PBE0": 1.51}}, "definitions": "A cell's barrier is the highest top on the lowest chain of hops found that takes the guest from its lowest site to a site at least 10 Å away, and counts from the lowest site. The search, in r²SCAN, pulled the guest from the low sites in many directions, ran elastic bands between some of them, converged the saddles that mattered, and relaxed to both sides of each. The other methods were run only at the first site and r²SCAN's one or two highest tops, so they can miss their own highest. It's that atom's own barrier, with no field and no other defect. The charge is the whole cell's, and the barrier has no correction for its images. The film's strain energy is that of its atoms as they stand, with the guest taken away, over the untouched film. Its lasting change compares the last site with the first, each emptied and relaxed. Two of the film's atoms count as bonded up to 0.33 Å over their covalent radii's sum, unless both are Si, Ge, B or P and they share two or more N, O or C neighbours. A bond is listed as broken or made only if their distance also changes by over 0.5 Å, and a metal's contacts with metals, Si or Ge aren't listed.", "this_charge's_mean_energy_over_the_stablest_at_mid-gap_eV": {"r²SCAN": 0.0, "HSE06": 0.0}, "mean_barrier_eV": {"r²SCAN": 1.95, "r²SCAN+rVV10": 1.95, "PBEsol": 1.72, "HSE06": 1.92, "DD-PBE0": 1.82}, "methods_spread_percent_of_r²SCAN's": 12, "methods_agree_on_the_cells'_order": true, "rates": {"about": "log₁₀ of the rate a second of such a move, from each method's mean barrier, with an assumed prefactor of 10¹³ a second, no field, and the film and the charge unchanged. An error of 0.2 eV is 1.5 powers of ten at 400 °C.", "100 °C": {"r²SCAN": -13.3, "r²SCAN+rVV10": -13.3, "PBEsol": -10.2, "HSE06": -12.9, "DD-PBE0": -11.6, "r²SCAN's_slowest_and_fastest_cells": [-20.1, -3.0]}, "400 °C": {"r²SCAN": -1.6, "r²SCAN+rVV10": -1.6, "PBEsol": 0.1, "HSE06": -1.4, "DD-PBE0": -0.6, "r²SCAN's_slowest_and_fastest_cells": [-5.3, 4.1]}}, "by_cell": {"cell 1": {"search": "11 paths that a learned potential proposed, 111 pulls (32 of them drawing together atoms of the film that had lost a bond) and 12 bands met 81 sites and 1 converged saddles, in 12,124 force calls, of which the last 4,526 gained little or nothing.", "barrier_eV": {"r²SCAN": 2.22, "r²SCAN+rVV10": 2.19, "PBEsol": 1.88, "HSE06": 2.12, "DD-PBE0": 2.02}, "r²SCAN": {"lowest_site": {"film's_bonds_changed": {"broken": {"Si–Si": 2}}, "neighbours_Å": "Si 2.26, Si 2.35, Si 2.41, Si 2.41, Si 2.57", "cell's_moment_μB": 0, "film's_strain_energy_eV": 1.68, "atoms_within_3.6_Å_of_the_guest_xyz": "Si 0.07 -0.92 2.06; Si -0.02 1.79 1.53; Si 1.83 -0.63 -1.43; Si -2.37 -0.18 -0.39; Si -1.11 -0.63 -2.23; Si 0.35 -2.43 -1.92; Si -0.44 3.47 -0.01"}, "highest_top": {"distance_from_the_lowest_site_Å": 9.3, "film's_bonds_changed_since_then": {"broken": {"Si–Si": 1}, "made": {"Si–Si": 2}}, "neighbours_Å": "Si 2.28, Si 2.29, Si 2.42, Si 2.75", "cell's_moment_μB": 0, "film's_strain_energy_eV": 1.0, "atoms_within_3.6_Å_of_the_guest_xyz": "Si 2.07 -0.78 0.54; Si 0.91 2.07 0.33; Si -1.80 -1.47 -0.69; Si -2.64 0.25 0.71; Si -0.53 2.58 -1.44; Si -0.80 -1.12 -2.81; Si -1.53 0.65 2.70; Si -0.97 -3.04 0.78; Si 1.25 -2.76 1.46; Si -0.43 2.71 2.14; Si 2.91 -1.09 -1.58; Si -2.72 2.26 -0.45; Si -0.51 1.19 -3.35"}, "hops": [{"top_eV": 1.34, "top_is": "the highest point of a pull or a band, as no saddle converged", "neighbours_at_the_top_Å": "Si 2.23, Si 2.31, Si 2.34, Si 2.46", "next_site_eV": 0.94, "neighbours_there_Å": "Si 2.33, Si 2.34, Si 2.45, Si 2.47, Si 2.52, Si 2.65", "guest_moves_Å": 3.0, "film's_largest_move_Å": 1.3}, {"top_eV": 2.06, "top_is": "the highest point of a pull or a band, as no saddle converged", "neighbours_at_the_top_Å": "Si 2.35, Si 2.38, Si 2.39, Si 2.44, Si 2.85, Si 3.02, Si 3.04", "next_site_eV": 1.73, "neighbours_there_Å": "Si 2.36, Si 2.37, Si 2.38, Si 2.46, Si 2.50, Si 2.72", "guest_moves_Å": 3.5, "film's_largest_move_Å": 1.4, "lesser_sites_passed": 2}, {"top_eV": 1.9, "top_is": "the highest point of a pull or a band, as no saddle converged", "neighbours_at_the_top_Å": "Si 2.32, Si 2.42, Si 2.43, Si 2.45, Si 2.50, Si 2.86, Si 2.88", "next_site_eV": 1.41, "neighbours_there_Å": "Si 2.42, Si 2.45, Si 2.45, Si 2.56, Si 2.60, Si 2.60, Si 2.62, Si 2.78", "guest_moves_Å": 1.7, "film's_largest_move_Å": 0.5}, {"top_eV": 2.22, "top_is": "the highest point of a pull or a band, as no saddle converged", "neighbours_at_the_top_Å": "Si 2.28, Si 2.29, Si 2.42, Si 2.75", "next_site_eV": 1.58, "neighbours_there_Å": "Si 2.42, Si 2.42, Si 2.44, Si 2.47, Si 2.47, Si 2.63, Si 2.95", "guest_moves_Å": 2.4, "film's_largest_move_Å": 0.3}], "film's_bonds_changed_at_the_end": {"made": {"Si–Si": 2}}, "lasting_change_in_the_film_eV": 0.0}}, "cell 2": {"search": "83 pulls and 6 bands met 80 sites and 0 converged saddles, in 6,771 force calls, of which the last 3,962 gained little or nothing.", "barrier_eV": {"r²SCAN": 2.45, "r²SCAN+rVV10": 2.46, "PBEsol": 2.21, "HSE06": 2.46, "DD-PBE0": 2.35}, "r²SCAN": {"lowest_site": {"film's_bonds_changed": {"broken": {"Si–Si": 5}, "made": {"Si–Si": 4}}, "neighbours_Å": "Si 2.37, Si 2.37, Si 2.44, Si 2.47, Si 2.50, Si 2.53", "cell's_moment_μB": 0, "film's_strain_energy_eV": 0.75, "atoms_within_3.6_Å_of_the_guest_xyz": "Si -2.33 0.46 -0.05; Si 0.33 -2.32 -0.39; Si -1.27 -0.53 2.01; Si -0.51 0.06 -2.42; Si 1.01 2.20 0.63; Si 1.02 0.40 2.28; Si 1.40 2.70 -1.69"}, "highest_top": {"distance_from_the_lowest_site_Å": 3.0, "film's_bonds_changed_since_then": {"broken": {"Si–Si": 1}}, "neighbours_Å": "Si 2.28, Si 2.33, Si 2.40, Si 2.53, Si 2.56, Si 2.66, Si 2.84", "cell's_moment_μB": 0, "film's_strain_energy_eV": 1.5, "atoms_within_3.6_Å_of_the_guest_xyz": "Si -0.26 1.03 2.02; Si 1.92 -0.95 0.92; Si -2.04 -0.44 -1.18; Si 2.09 -0.29 -1.40; Si -2.10 1.37 0.51; Si -0.07 -0.71 -2.56; Si -1.51 -2.40 0.23; Si 2.48 2.00 -0.99"}, "hops": [{"top_eV": 2.45, "top_is": "the highest point of a pull or a band, as no saddle converged", "neighbours_at_the_top_Å": "Si 2.28, Si 2.33, Si 2.40, Si 2.53, Si 2.56, Si 2.66, Si 2.84", "next_site_eV": 1.11, "neighbours_there_Å": "Si 2.33, Si 2.34, Si 2.40, Si 2.54, Si 2.93, Si 2.94", "guest_moves_Å": 4.6, "film's_largest_move_Å": 0.4, "lesser_sites_passed": 1}, {"top_eV": 2.02, "top_is": "the highest point of a pull or a band, as no saddle converged", "neighbours_at_the_top_Å": "Si 2.34, Si 2.34, Si 2.35, Si 2.54, Si 3.03", "next_site_eV": 1.36, "neighbours_there_Å": "H 1.82, Si 2.30, Si 2.39, Si 2.39, Si 2.55, Si 2.82", "guest_moves_Å": 2.2, "film's_largest_move_Å": 0.6}, {"top_eV": 2.32, "top_is": "the highest point of a pull or a band, as no saddle converged", "neighbours_at_the_top_Å": "H 1.72, Si 2.27, Si 2.33, Si 2.53, Si 2.75, Si 3.06", "next_site_eV": 1.76, "neighbours_there_Å": "Si 2.35, Si 2.42, Si 2.44, Si 2.45, Si 2.51, Si 2.59", "guest_moves_Å": 2.8, "film's_largest_move_Å": 0.4}, {"top_eV": 2.02, "top_is": "the highest point of a pull or a band, as no saddle converged", "neighbours_at_the_top_Å": "Si 2.36, Si 2.38, Si 2.46, Si 2.46, Si 2.58, Si 2.61", "next_site_eV": 0.73, "neighbours_there_Å": "Si 2.31, Si 2.35, Si 2.35, Si 2.42", "guest_moves_Å": 2.4, "film's_largest_move_Å": 2.1}], "film's_bonds_changed_at_the_end": {"broken": {"Si–Si": 4}, "made": {"Si–Si": 3}}, "lasting_change_in_the_film_eV": 0.39}}, "cell 3": {"search": "178 pulls and 14 bands met 97 sites and 2 converged saddles, in 10,168 force calls, of which the last 4,474 gained little or nothing.", "barrier_eV": {"r²SCAN": 1.19, "r²SCAN+rVV10": 1.2, "PBEsol": 1.08, "HSE06": 1.18, "DD-PBE0": 1.09}, "r²SCAN": {"lowest_site": {"film's_bonds_changed": {"broken": {"Si–Si": 2}}, "neighbours_Å": "Si 2.32, Si 2.33, Si 2.37, Si 2.42, Si 2.55", "cell's_moment_μB": 0, "film's_strain_energy_eV": 1.44, "atoms_within_3.6_Å_of_the_guest_xyz": "Si -0.68 -1.92 1.12; Si -0.46 2.29 0.04; Si -0.65 -1.05 -2.03; Si 1.77 0.88 1.40; Si -1.74 1.06 -1.53; H 3.12 -0.22 -0.60; Si 1.63 -1.48 -2.44; Si 3.07 -1.03 0.68; Si 2.08 -2.78 -0.52"}, "highest_top": {"distance_from_the_lowest_site_Å": 5.7, "film's_bonds_changed_since_then": {"broken": {"Si–H": 1, "Si–Si": 2}, "made": {"Si–H": 1, "Si–Si": 3}}, "neighbours_Å": "Si 2.36, Si 2.38, Si 2.40, Si 2.42, Si 2.59, Si 3.02", "cell's_moment_μB": 0, "film's_strain_energy_eV": 1.32, "atoms_within_3.6_Å_of_the_guest_xyz": "Si 1.96 1.29 -0.29; Si 1.42 -1.25 1.44; Si -2.39 0.01 0.14; Si -0.78 -1.97 1.18; Si -0.05 2.57 0.35; Si -2.00 2.09 -0.89; H -0.91 -3.05 0.18; Si -0.14 1.97 2.65; Si -1.44 -0.74 -2.97; Si 1.62 0.50 2.96"}, "hops": [{"top_eV": 0.92, "top_is": "the highest point of a pull or a band, as no saddle converged", "neighbours_at_the_top_Å": "Si 2.31, Si 2.35, Si 2.36, Si 2.57, Si 2.77", "next_site_eV": 0.27, "neighbours_there_Å": "Si 2.32, Si 2.33, Si 2.40, Si 2.43, Si 2.88", "guest_moves_Å": 1.7, "film's_largest_move_Å": 0.7}, {"top_eV": 0.88, "top_is": "the highest point of a pull or a band, as no saddle converged", "neighbours_at_the_top_Å": "Si 2.29, Si 2.50, Si 2.56, Si 2.67, Si 2.88", "next_site_eV": 0.23, "neighbours_there_Å": "Si 2.34, Si 2.35, Si 2.37, Si 2.71, Si 2.94", "guest_moves_Å": 4.2, "film's_largest_move_Å": 1.5, "lesser_sites_passed": 3}, {"top_eV": 0.72, "top_is": "the highest point of a pull or a band, as no saddle converged", "neighbours_at_the_top_Å": "Si 2.33, Si 2.39, Si 2.40, Si 2.69, Si 2.90, Si 3.01", "next_site_eV": 0.28, "neighbours_there_Å": "Si 2.40, Si 2.41, Si 2.43, Si 2.47, Si 2.55", "guest_moves_Å": 2.0, "film's_largest_move_Å": 2.0, "lesser_sites_passed": 3}, {"top_eV": 1.19, "top_is": "the highest point of a pull or a band, as no saddle converged", "neighbours_at_the_top_Å": "Si 2.36, Si 2.38, Si 2.40, Si 2.42, Si 2.59, Si 3.02", "next_site_eV": 0.33, "neighbours_there_Å": "Si 2.36, Si 2.37, Si 2.37, Si 2.39, Si 2.48", "guest_moves_Å": 6.1, "film's_largest_move_Å": 1.7, "lesser_sites_passed": 4}, {"top_eV": 0.98, "top_is": "the highest point of a pull or a band, as no saddle converged", "neighbours_at_the_top_Å": "Si 2.37, Si 2.38, Si 2.47, Si 2.53, Si 2.64, Si 2.69, Si 2.70", "next_site_eV": 0.49, "neighbours_there_Å": "Si 2.34, Si 2.35, Si 2.46, Si 2.47, Si 2.62, Si 2.65", "guest_moves_Å": 2.1, "film's_largest_move_Å": 0.4}, {"top_eV": 1.08, "top_is": "the highest point of a pull or a band, as no saddle converged", "neighbours_at_the_top_Å": "Si 2.37, Si 2.38, Si 2.41, Si 2.42, Si 2.48, Si 2.49, Si 2.88", "next_site_eV": 0.99, "neighbours_there_Å": "Si 2.32, Si 2.33, Si 2.41, Si 2.41, Si 2.44, Si 2.53", "guest_moves_Å": 1.4, "film's_largest_move_Å": 0.7}], "film's_bonds_changed_at_the_end": {"broken": {"Si–H": 1, "Si–Si": 3}, "made": {"Si–H": 1, "Si–Si": 4}}, "lasting_change_in_the_film_eV": -0.16}}}, "doubts": ["Some of these results are doubtful; see the notes after them."], "notes_on_the_results": {"doubts": ["The highest top in cell 1 is the highest point of a pull or a band, as no saddle converged, so it's rough.", "The highest top in cell 2 is the highest point of a pull or a band, as no saddle converged, so it's rough, and more often too high than too low.", "The highest top in cell 3 is the highest point of a pull or a band, as no saddle converged, so it's rough, and more often too high than too low."]}, "run_times": ["further relaxations at one charge, in r²SCAN at the searches' cutoff, in our DFT code, 3 runs (121 atoms): 136 to 159 s each on one H100.", "a stretch of the search for hops, in r²SCAN at the searches' cutoff, in our DFT code, 4 runs (121 atoms): 325 to 1,060 s each on one H100.", "searches for saddles and their ends with a learned potential, and not DFT, 2 runs (121 atoms): 275 to 326 s each on one shared H100.", "saddles from proposed paths, in r²SCAN at the searches' cutoff, in our DFT code (121 atoms): 476 s on one H100.", "bands that could complete a lower chain, in r²SCAN at the searches' cutoff, in our DFT code, 2 runs (121 atoms): 28 to 45 s each on one H100.", "single points in r²SCAN, with the search for lower states, in our DFT code, 11 runs (120 to 121 atoms): 80 to 952 s each on 8 vCPUs (AMD EPYC 9755).", "single points in r²SCAN, then r²SCAN+rVV10, then PBEsol, with the search for lower states, in our DFT code, 9 runs (121 atoms): 242 to 490 s each on 8 vCPUs (AMD EPYC 9755).", "single points in HSE06, then DD-PBE0, with the search for lower states, in our DFT code, 9 runs (121 atoms): 26 to 44 s each on one H100.", "relaxations of the film with the guest taken out, in r²SCAN at the searches' cutoff, in our DFT code, 3 runs (120 atoms): 1,243 to 1,902 s each on 4 vCPUs (AMD EPYC 9755)."]}